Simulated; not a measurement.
{"formula": "PaInGe2", "space_group": "P4/mmm", "property": "relaxed structure and formation energy", "method": {"name": "r²SCAN", "program": "dft", "known_error": "On compounds of Pa to Cm in our tests, with or without rVV10, it missed over 50 measured formation enthalpies by 0.07 to 0.08 eV per atom and 147 volumes by 2.2% on average. Its competing phases and elements may have used any of our builds. Put on one zero, their energies agreed within 0.13 meV per atom in nine of ten, but about one magnetic run in fifty ended in another state."}, "notes": ["A learned potential took the relaxation's first steps, and DFT finished it. No distortion of lower symmetry was looked for, except any that an order of spins or orbitals brings, so the crystal may be unstable against one.", "The values with spin–orbit coupling rest on a further run, with no atom moved. All the others leave it out. With Pa to Cm we haven't tested the coupling's effect on the formation energy against measurement, and it can differ much between functionals and between programs.", "The hull is built from a list of measured and predicted phases of these elements, in the same method. Most of those were relaxed by a learned potential and then loosely by DFT, which in a few left the potential's cell as it was.", "In our tests the cohesive energies of Th to Cm missed by up to 1 eV per atom.", "The states at the Fermi level are averaged over about 0.1 eV.", "Our list of phases has no other structure of this formula, so none was compared.", "Few compounds of Pa have been made, so a missing competing phase is likelier than usual.", "Protactinium has no stable isotope, so this crystal is radioactive.", "DFT can miss strong correlation in the 5f bands of protactinium, so the real states at the Fermi level may be quite different."], "values": {"formation_energy_eV_per_atom": -0.37, "energy_above_hull_meV_per_atom": 0, "cohesive_energy_eV_per_atom": 4.5, "band_gap_eV": 0.0, "states_at_fermi_level_per_eV_per_atom": 0.77, "unenhanced_sommerfeld_coefficient_mJ_per_K2_per_mol_of_atoms": 1.82, "density_g_per_cm3": 9.71, "volume_Å3_per_atom": 20.99, "magnetic_order": "none", "formation_energy_with_spin_orbit_eV_per_atom": -0.377, "band_gap_with_spin_orbit_eV": 0.0, "states_at_fermi_level_with_spin_orbit_per_eV_per_atom": 0.79, "dimensions_of_bonding": 3, "is_polar": false, "nearest_neighbours_Å": {"In–Ge": 3.04, "Pa–Ge": 3.04}, "neighbours": {"Pa": "8 Ge at 3.04 Å and 4 In at 3.24 Å [cuboctahedron]", "In": "8 Ge at 3.04 Å and 4 Pa at 3.24 Å", "Ge": "4 Pa at 3.04 Å and 4 In at 3.04 Å"}, "shortest_distances_of_other_pairs_Å": {"Ge–Ge": 3.24, "Pa–Pa": 4.0, "In–In": 4.0}, "lowest_mixture_of_other_formulas": [{"formula": "PaGe2", "space_group": "Cmmm", "share_of_atoms": 0.75, "formation_energy_eV_per_atom": -0.488, "structure_is_by_analogy": true}, {"formula": "In", "share_of_atoms": 0.25}], "energy_above_that_mixture_meV_per_atom": -4}, "structure": {"cell": {"a": 4.584, "c": 3.996}, "sites": [["Pa", "1a", 0, 0, 0], ["In", "1c", 0.5, 0.5, 0], ["Ge", "2e", 0, 0.5, 0.5]], "relaxed_in": "r²SCAN", "before_relaxation": {"source": "a calculated one from the Alexandria database", "space_group": "P4/mmm", "cell": {"a": 4.577, "c": 4.058}, "sites": [["Pa", "1a", 0, 0, 0], ["In", "1c", 0.5, 0.5, 0], ["Ge", "2e", 0, 0.5, 0.5]]}}, "notes_on_the_results": {"notes": ["The formation energy is relative to tetragonal Pa, tetragonal In and diamond Ge.", "The relaxed crystal is itself among the listed phases, one from Alexandria.", "No lower state came from starting with parallel or opposed spins."]}, "run_times": {"relaxation_and_ground_state": ["The learned potential PET-MAD, first guess at the structure, which DFT may not use (4 atoms): 11 s on 4 vCPUs (AMD EPYC).", "r²SCAN single point, 10 runs: from 7 s (4 atoms, 384 k-points, light settings) to 31 s (8 atoms, 192 k-points, spin-polarised, light settings) on 4 vCPUs (Intel Xeon), summing to 2.9 min.", "r²SCAN relaxation (4 atoms, 448 k-points, 5 steps): 15 s on 4 vCPUs (Intel Xeon).", "r²SCAN relaxation (4 atoms, 2,400 k-points, 4 steps): 14 s on 16 vCPUs (Intel Xeon).", "r²SCAN single point with band energies (4 atoms, 500 k-points, bands at 249 k-points): 11 s on 4 vCPUs (Intel Xeon).", "r²SCAN single point with density of states (4 atoms, 2,000 k-points): 11 s on 4 vCPUs (Intel Xeon).", "r²SCAN+SOC single point with density of states (4 atoms, 2,000 k-points): 29 s on 16 vCPUs (Intel Xeon).", "Together these used 26 vCPU-minutes."]}}